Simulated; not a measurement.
{"formula": "CaGe2Br6", "space_group": "C2/m", "property": "refractive index and optical absorption", "method": {"name": "r²SCAN+rVV10 by independent particles, moved to HSE06's gap, without excitons, local fields, phonons or spin–orbit coupling", "program": "dft", "known_error": "In our tests on 54 crystals with direct gaps over 1.2 eV, it missed the refractive index measured below the gap by 3% on average, while Abbe numbers were about a quarter too high, and absorption near the edge was often only half the measured."}, "notes": ["Local fields would lower the index and the absorption most for light polarised perpendicular to its layers. In our tests on four layered semiconductors, that index less the one within the layers was 0.2 to 0.6 too high, so a large birefringence may be half the real one, and a small one many times too small or of the wrong sign.", "The onsets share the error of HSE06's gap. In our tests on 31 oxides and halides of Zn, Cd, Ga, In, Ge, Sn or Sb, HSE06's gap was nearly always narrower than the measured one, by 0.55 eV on average.", "If this is a halide perovskite, its gap with the coupling is far too narrow: in our tests by 0.5 eV with germanium, and in static cubic cells by 1.1 to 2.1 with tin and 1.5 with lead.", "Coordinates of k are in the reciprocal axes of the conventional cell.", "The remaining notes are on the crystal's structure and ground state.", "The gap of a halide in r²SCAN+rVV10 is typically 25 to 35% too narrow, by our tests."], "values": {"refractive_index_at_long_wavelengths": 2.21, "electronic_permittivity": 4.91, "refractive_index_at_589_nm": 2.33, "refractive_index_at_589_nm_by_polarisation": {"at 30° from a": 2.27, "at 42° from c": 2.36, "along b": 2.38}, "birefringence_at_long_wavelengths": 0.09, "birefringence_at_589_nm": 0.109, "abbe_number": 14, "onset_of_direct_absorption_at_1_per_μm_eV": 3.43, "onset_above_band_gap_eV": 0.13, "onset_of_direct_absorption_at_10_per_μm_eV": 3.98, "direct_absorption_at_589_nm_per_μm": 0, "efficiency_of_an_ideal_solar_cell_0.5_μm_thick_by_direct_absorption_percent": 1.4}, "structure": {"cell": {"a": 14.437, "b": 4.066, "c": 9.454, "beta": 102.4}, "sites": [["Ca", "2a", 0, 0, 0], ["Ge", "4i", 0.3312, 0, 0.6629], ["Br", "4i", 0.0309, 0, 0.3123], ["Br", "4i", 0.3074, 0, 0.3603], ["Br", "4i", 0.3569, 0, 0.9668]], "relaxed_in": "r²SCAN+rVV10", "starting_structure": "a calculated one from the Alexandria database"}, "ground_state": {"method": "r²SCAN+rVV10", "program": "dft", "energy_above_hull_meV_per_atom": 12, "magnetic_order": "none"}, "notes_on_the_results": {"notes": ["Every transition is moved up by 0.54 eV, which makes the least direct gap 3.41 eV, as in HSE06. The band gap in HSE06 is 3.30 eV, and without phonons nothing is absorbed between the two.", "The transition across r²SCAN+rVV10's least direct gap, at a point near k = (1.1, 0, −0.4), is weak: its Kane energy 2|p|²/m is 0.78 eV, as a mean over polarisations. The first transition at that point whose mean Kane energy is 1 eV or more lies 0.91 eV higher.", "Some polarisation reaches 1 per μm at 3.41 eV, and at 3.76 eV all of them do, a spread of 0.35 eV. The first polarisation lies along a and the last along b, 90° apart.", "Up to 10 eV, the mean ε₂, smoothed by 0.1 eV, has peaks of 8.5 at 5.2 eV, 9.2 at 5.9 eV and 3.2 at 8.4 eV."]}, "run_times": {"this_property": ["HSE06 single point with band energies (9 atoms, 36 k-points, bands at 6 k-points): 16 s on 16 vCPUs (Intel Xeon).", "r²SCAN+rVV10 single point with independent-particle optics (9 atoms, 60 k-points, 93 bands, k·p interpolation between the k-points): 35 s on 4 vCPUs (AMD EPYC).", "r²SCAN+rVV10 single point with independent-particle optics (9 atoms, 60 k-points, 1 k-point for the optics, 26 empty bands): 24 s on 4 vCPUs (AMD EPYC).", "Together these used 8.2 vCPU-minutes."]}}